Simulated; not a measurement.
{"conductor": "Mo (bcc)", "space_group": "Im-3m (229)", "shape": "a free-standing wire along [110]", "atoms_in_the_bare_cut's_repeat": "Mo36", "nominal_diameter_nm_at_r²SCAN's_lattice": 1.27, "series": ["The wires of Mo (bcc) along [110]", "Conductors' bare wires of about 1.25 nm in diameter"], "about": "The ballistic conductance counts the channels that are open along the current, with the atoms at rest. It's the most that this perfect periodic structure could pass, with ideal contacts, and isn't a resistivity: a real line conducts far less once it's longer than a mean free path, and roughness can scatter its surface's states most.", "method": "Plane-wave PAW DFT in VASP, in r²SCAN, PBEsol, RPBE and PBEsol+SOC, at 450 eV, with the datasets Mo_pv, about 11 Å of vacuum and no dipole correction. The structure is r²SCAN's, and in PBEsol and RPBE it's scaled evenly to that method's own bulk volume, without being relaxed again. PBEsol+SOC adds spin–orbit coupling to PBEsol's converged potential, without further self-consistency. The self-consistent run, which gives the work function, has a Gaussian smearing of 0.06 eV, and k-points that span 60 Å or more. In its fixed potential we took the bands and their slopes at 45 k-points in r²SCAN, on a mesh that is 3 times as fine near the Fermi level. Our own script then continued each level linearly across its cell of that mesh, found the chemical potential at 300 K, and averaged the number of open channels over the electrons' energies. The bulk's values are calculated likewise, along the same direction. The nominal diameter and cross-section are those of a cylinder that holds the conductor's atoms at the bulk's mean volume for an atom. The excess energy is at 0 K, over as much of the bulk crystal as its atoms make. 1 fΩ m² is 10⁻¹⁵ Ω m², and one quantum is 77.5 µS.", "structure_found_by": "Of the round cuts of about this diameter through the crystal, we took the one that breaks the fewest bonds for its girth, by a count of bonds and not by DFT. It keeps r²SCAN's bulk lattice along its axis, in the shortest repeat. PBEsol relaxed all its atoms, both as cut and from a shaken start with no symmetry. The shaken one ended no lower, to within 10 meV, so r²SCAN then relaxed the other. Longer repeats and other packings weren't searched, so it needn't be the lowest form, and a real wire might reconstruct or break up. r²SCAN's relaxation has 0.1 eV of smearing, and k-points that span 40 Å or more. With those it also tried a start with parallel moments and one with mixed signs. No moment of 0.1 μB stayed that lowers the cell by 3 meV, so the final runs start with no spin.", "tests": "Our sums gave free electrons' exact conductance within 1% in one, two and three dimensions, but they can miscount at a node or a small gap, usually upwards, unless the mesh there is very fine. Several metals' bulk conductances are within about 1% of those that a second code, our DFT code, gave by another method, and CoSi's and CuAl2's within 3%. A finer mesh moved most tested bulks' by at most about 1%. In six wires, of Cu, Ru, Mo, NiAl, CoSi and NbAs, a cutoff of 600 eV, 5 Å more vacuum or denser k-points in the self-consistent run moved r²SCAN's conductance by at most 1.3%, its excess energy by 0.2% and its work function by 0.09 eV (2%). Two other settings matter more. ", "lab_check": "The conductance hasn't been checked against measurements. The work functions missed our check, on 24 clean faces of ten elements, in films of 1.5 nm or more, against Derry, Kern and Worth's recommended values (as arXiv:1902.07811 quotes them). On average r²SCAN's were 0.28 eV (5.9%) off, PBEsol's 0.20 eV (4.2%) and RPBE's 0.41 eV (8.7%), mostly too low, where our mark was 5%. Their changes between faces were 38 to 43% off, against a mark of 35%, though about 89% had the right sign.", "results": {"r²SCAN": {"ballistic_conductance_along": {"[110]": {"in_quanta_of_2e2_over_h": 13.5, "per_area_of_the_cross_section_per_fOhm_m2": 0.827, "the_bulk's_per_fOhm_m2": 1.15, "over_the_bulk's": 0.719, "quanta_with_the_chemical_potential_shifted_by_eV": {"-0.2": 7.62, "-0.1": 8.95, "+0.1": 12.7, "+0.2": 11.3}, "conductivity_over_the_bulk's_if_all_states_had_one_lifetime": 0.266}}, "density_of_states_at_the_chemical_potential_per_eV_and_atom_of_the_conductor": 0.947, "the_bulk's_density_of_states": 0.543, "work_function_eV": 3.87, "excess_energy_eV_per_atom": 1.012, "excess_energy_per_nominal_surface_J_m2": 3.28}, "PBEsol": {"lengths_scaled_by": 0.992, "ballistic_conductance_along": {"[110]": {"in_quanta_of_2e2_over_h": 13.6, "per_area_of_the_cross_section_per_fOhm_m2": 0.845, "the_bulk's_per_fOhm_m2": 1.23, "over_the_bulk's": 0.685, "quanta_with_the_chemical_potential_shifted_by_eV": {"-0.2": 8.2, "-0.1": 9.31, "+0.1": 13.2, "+0.2": 9.68}, "conductivity_over_the_bulk's_if_all_states_had_one_lifetime": 0.253}}, "density_of_states_at_the_chemical_potential_per_eV_and_atom_of_the_conductor": 0.999, "the_bulk's_density_of_states": 0.584, "work_function_eV": 3.97, "excess_energy_eV_per_atom": 1.034, "excess_energy_per_nominal_surface_J_m2": 3.41}, "RPBE": {"lengths_scaled_by": 1.0062, "ballistic_conductance_along": {"[110]": {"in_quanta_of_2e2_over_h": 13.5, "per_area_of_the_cross_section_per_fOhm_m2": 0.816, "the_bulk's_per_fOhm_m2": 1.17, "over_the_bulk's": 0.698, "quanta_with_the_chemical_potential_shifted_by_eV": {"-0.2": 8.06, "-0.1": 8.51, "+0.1": 13.1, "+0.2": 10.2}, "conductivity_over_the_bulk's_if_all_states_had_one_lifetime": 0.255}}, "density_of_states_at_the_chemical_potential_per_eV_and_atom_of_the_conductor": 1.07, "the_bulk's_density_of_states": 0.602, "work_function_eV": 3.73, "excess_energy_eV_per_atom": 0.888, "excess_energy_per_nominal_surface_J_m2": 2.84}, "PBEsol+SOC": {"lengths_scaled_by": 0.992, "ballistic_conductance_along": {"[110]": {"in_quanta_of_2e2_over_h": 11.9, "per_area_of_the_cross_section_per_fOhm_m2": 0.742, "the_bulk's_per_fOhm_m2": 1.22, "over_the_bulk's": 0.607, "quanta_with_the_chemical_potential_shifted_by_eV": {"-0.2": 7.07, "-0.1": 8.51, "+0.1": 11.8, "+0.2": 8.01}, "conductivity_over_the_bulk's_if_all_states_had_one_lifetime": 0.195}}, "density_of_states_at_the_chemical_potential_per_eV_and_atom_of_the_conductor": 1.0, "the_bulk's_density_of_states": 0.583}}, "agreement_on_the_conductance_per_area": {"[110]": {"range_across_methods_as_percent_of_their_mean": 13, "it_is": "below the bulk's in every method"}}, "inside_the_wire": {"about": "In r²SCAN. The shares of the conductance along [110] weigh each state by its projections on the atoms' spheres, which favour d orbitals.", "a_bond_joins_atoms_of_the_ideal_cut_within_A": 3.28, "percent_of_the_bulk's_bonds_lost": 22, "mean_change_in_a_bond's_length_percent": -1.9, "widest_distance_across_between_nuclei_A": 11.5, "percent_of_atoms_that_lost_a_bond": 67, "percent_of_the_conductance_on_those": 78}, "structure_in_r²SCAN": {"repeat_A": [[4.4605, 0.0, 0.0]], "currents'_directions": {"[110]": [1.0, 0.0, 0.0]}, "atoms_A": [["Mo", 0.0, 4.925, 9.916], ["Mo", 2.23, 6.525, 9.916], ["Mo", 2.23, 3.386, 9.916], ["Mo", 2.23, 4.93, 12.172], ["Mo", 2.23, 4.93, 7.66], ["Mo", 0.0, 6.52, 7.66], ["Mo", 0.0, 6.52, 12.172], ["Mo", 0.0, 8.064, 9.916], ["Mo", 0.0, 3.416, 12.164], ["Mo", 0.0, 3.416, 7.669], ["Mo", 0.0, 1.747, 9.916], ["Mo", 2.23, 8.034, 12.164], ["Mo", 2.23, 8.034, 7.669], ["Mo", 2.23, 1.763, 12.108], ["Mo", 2.23, 1.763, 7.724], ["Mo", 2.23, 9.703, 9.916], ["Mo", 0.0, 4.982, 14.308], ["Mo", 0.0, 4.982, 5.524], ["Mo", 2.23, 6.468, 5.524], ["Mo", 2.23, 6.468, 14.308], ["Mo", 2.23, 3.38, 14.202], ["Mo", 2.23, 3.38, 5.63], ["Mo", 0.0, 9.687, 12.108], ["Mo", 0.0, 9.687, 7.724], ["Mo", 2.23, 0.398, 9.916], ["Mo", 0.0, 8.07, 14.202], ["Mo", 0.0, 8.07, 5.63], ["Mo", 0.0, 0.433, 12.11], ["Mo", 0.0, 0.433, 7.722], ["Mo", 0.0, 1.933, 14.161], ["Mo", 0.0, 1.933, 5.67], ["Mo", 0.0, 11.052, 9.916], ["Mo", 2.23, 9.517, 5.671], ["Mo", 2.23, 9.517, 14.161], ["Mo", 2.23, 11.017, 7.722], ["Mo", 2.23, 11.017, 12.11]]}, "run_times": ["r²SCAN relaxation of a bulk crystal, in VASP, 2 runs (1 atoms): 13 to 24 s each on 16 vCPUs (AMD EPYC).", "r²SCAN bands of a bulk crystal, in VASP (1 atoms): 185 s on 16 vCPUs (AMD EPYC).", "PBEsol relaxation of a bulk crystal, in VASP, 2 runs (1 atoms): 6 to 12 s each on 16 vCPUs (AMD EPYC).", "PBEsol bands of a bulk crystal, in VASP (1 atoms): 104 s on 16 vCPUs (AMD EPYC).", "RPBE relaxation of a bulk crystal, in VASP, 2 runs (1 atoms): 9 to 10 s each on 16 vCPUs (AMD EPYC).", "RPBE bands of a bulk crystal, in VASP (1 atoms): 79 s on 16 vCPUs (AMD EPYC).", "PBEsol bands with spin–orbit coupling of a bulk crystal, in VASP (1 atoms): 336 s on 16 vCPUs (AMD EPYC).", "PBEsol relaxation of a wire, in VASP, 2 runs (36 atoms): 1,535 to 2,126 s each on 32 vCPUs (AMD EPYC).", "r²SCAN relaxation of a wire, in VASP (36 atoms): 1,599 s on 32 vCPUs (AMD EPYC).", "r²SCAN single point of a wire, in VASP, 2 runs (36 atoms): 2,200 to 3,191 s each on 32 vCPUs (AMD EPYC).", "r²SCAN bands of a wire, in VASP (36 atoms): 4,250 s on 32 vCPUs (AMD EPYC).", "r²SCAN single point of a bulk crystal, in VASP (1 atoms): 52 s on 16 vCPUs (AMD EPYC).", "PBEsol bands of a wire, in VASP (36 atoms): 3,861 s on 32 vCPUs (AMD EPYC).", "PBEsol single point of a bulk crystal, in VASP (1 atoms): 30 s on 16 vCPUs (AMD EPYC).", "RPBE bands of a wire, in VASP (36 atoms): 4,190 s on 32 vCPUs (AMD EPYC).", "RPBE single point of a bulk crystal, in VASP (1 atoms): 20 s on 16 vCPUs (AMD EPYC).", "PBEsol bands with spin–orbit coupling of a wire, in VASP (36 atoms): 32,073 s on 32 vCPUs (Intel Xeon)."]}